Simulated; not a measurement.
{"formula": "Bi10Mo3O24", "space_group": "C2", "property": "electric field gradients and quadrupole couplings", "method": {"name": "r²SCAN", "program": "dft", "known_error": "In our tests on 74 crystals, 83 quadrupole couplings of various elements lay typically 10% from the measured ones, and within 25% four times in five, though small ones can be far off."}, "notes": ["The gradients are for atoms at rest. Vzz is the tensor's principal value of largest size. A coupling is the size of eQVzz/h, for the isotope's tabulated quadrupole moment Q (Stone, IAEA, INDC(NDS)-0833, 2021, and for Bi arXiv:2503.19488). A site's number counts its element's sites in the structure's order. The gradients are calculated with harder PAW data than usual, which can change the gradients at elements other than Bi by about a tenth.", "Spin–orbit coupling is left out, which can move the gradients at and beside Bi. In our tests it moved some heavy elements' by next to nothing, and Bi's in Bi₂Se₃ by over half.", "The remaining notes are on the crystal's structure and ground state.", "With spin–orbit coupling a gap in r²SCAN is usually too narrow, so it needn't be nearer the real one than the gap without."], "caution": "Some of these results are doubtful; see the notes after them.", "structure": {"cell": {"a": 23.731, "b": 5.658, "c": 8.728, "beta": 95.89}, "sites": [["Bi", "4c", 0.0367, 0.0003, 0.3241], ["Bi", "4c", 0.0759, 0.5, 0.5908], ["Bi", "4c", 0.1483, 0.4789, 0.2475], ["Bi", "4c", 0.1929, 0.9183, 0.5457], ["Bi", "4c", 0.2396, 0.4765, 0.8127], ["Mo", "2a", 0, 0.5171, 0], ["Mo", "4c", 0.1265, 0.9575, 0.9251], ["O", "2b", 0, 0.2048, 0.5], ["O", "2b", 0, 0.7187, 0.5], ["O", "4c", 0.0101, 0.3475, 0.8353], ["O", "4c", 0.06, 0.6988, 0.0511], ["O", "4c", 0.0757, 0.8921, 0.7665], ["O", "4c", 0.1029, 0.2668, 0.4051], ["O", "4c", 0.1086, 0.1363, 0.0815], ["O", "4c", 0.1084, 0.7557, 0.4246], ["O", "4c", 0.171, 0.7154, 0.9891], ["O", "4c", 0.1756, 0.1389, 0.8372], ["O", "4c", 0.1756, 0.5725, 0.6438], ["O", "4c", 0.222, 0.7493, 0.3477], ["O", "4c", 0.2231, 0.2641, 0.3131]], "relaxed_in": "r²SCAN", "starting_structure": "a calculated one from the Materials Project"}, "values": {"sites": {"Bi1": {"Vzz_1e21_V_per_m2": -37.6, "asymmetry": 0.37, "Vzz_axis": "at 29° to its shortest bond (to O)", "isotope": "209Bi", "quadrupole_coupling_size_MHz": 384, "highest_NQR_line_MHz": 63.3}, "Bi2": {"Vzz_1e21_V_per_m2": -33.4, "asymmetry": 0.7, "Vzz_axis": "at 60° to its shortest bond (to O)", "isotope": "209Bi", "quadrupole_coupling_size_MHz": 341, "highest_NQR_line_MHz": 54.5}, "Bi3": {"Vzz_1e21_V_per_m2": 35.7, "asymmetry": 0.6, "Vzz_axis": "at 88° to its shortest bond (to O)", "isotope": "209Bi", "quadrupole_coupling_size_MHz": 364, "highest_NQR_line_MHz": 58.9}, "Bi4": {"Vzz_1e21_V_per_m2": -44.0, "asymmetry": 0.51, "Vzz_axis": "at 41° to its shortest bond (to O)", "isotope": "209Bi", "quadrupole_coupling_size_MHz": 449, "highest_NQR_line_MHz": 73.2}, "Bi5": {"Vzz_1e21_V_per_m2": -66.9, "asymmetry": 0.3, "Vzz_axis": "at 28° to its shortest bond (to O)", "isotope": "209Bi", "quadrupole_coupling_size_MHz": 683, "highest_NQR_line_MHz": 113}, "Mo1": {"Vzz_1e21_V_per_m2": -3.83, "asymmetry": 0.02, "isotope": "95Mo", "quadrupole_coupling_size_MHz": 2.04, "highest_NQR_line_MHz": 0.612}, "Mo2": {"Vzz_1e21_V_per_m2": 10.6, "asymmetry": 0.98, "isotope": "95Mo", "quadrupole_coupling_size_MHz": 5.62, "highest_NQR_line_MHz": 1.49}, "O1": {"Vzz_1e21_V_per_m2": -3.93, "asymmetry": 0.93, "isotope": "17O", "quadrupole_coupling_size_MHz": 2.43, "highest_NQR_line_MHz": 0.651}, "O2": {"Vzz_1e21_V_per_m2": -1.8, "asymmetry": 0.49, "isotope": "17O", "quadrupole_coupling_size_MHz": 1.11, "highest_NQR_line_MHz": 0.32}, "O3": {"Vzz_1e21_V_per_m2": 2.08, "asymmetry": 0.8, "isotope": "17O", "quadrupole_coupling_size_MHz": 1.29, "highest_NQR_line_MHz": 0.352}, "O4": {"Vzz_1e21_V_per_m2": 2.3, "asymmetry": 0.28, "isotope": "17O", "quadrupole_coupling_size_MHz": 1.42, "highest_NQR_line_MHz": 0.42}, "O5": {"Vzz_1e21_V_per_m2": 2.27, "asymmetry": 0.33, "isotope": "17O", "quadrupole_coupling_size_MHz": 1.41, "highest_NQR_line_MHz": 0.413}, "O6": {"Vzz_1e21_V_per_m2": -5.39, "asymmetry": 0.32, "isotope": "17O", "quadrupole_coupling_size_MHz": 3.34, "highest_NQR_line_MHz": 0.981}, "O7": {"Vzz_1e21_V_per_m2": 3.02, "asymmetry": 0.36, "isotope": "17O", "quadrupole_coupling_size_MHz": 1.87, "highest_NQR_line_MHz": 0.547}, "O8": {"Vzz_1e21_V_per_m2": -1.51, "asymmetry": 0.86, "isotope": "17O", "quadrupole_coupling_size_MHz": 0.936, "highest_NQR_line_MHz": 0.253}, "O9": {"Vzz_1e21_V_per_m2": 2.3, "asymmetry": 0.52, "isotope": "17O", "quadrupole_coupling_size_MHz": 1.43, "highest_NQR_line_MHz": 0.408}, "O10": {"Vzz_1e21_V_per_m2": 2.73, "asymmetry": 0.28, "isotope": "17O", "quadrupole_coupling_size_MHz": 1.69, "highest_NQR_line_MHz": 0.5}, "O11": {"Vzz_1e21_V_per_m2": -6.3, "asymmetry": 0.91, "isotope": "17O", "quadrupole_coupling_size_MHz": 3.9, "highest_NQR_line_MHz": 1.05}, "O12": {"Vzz_1e21_V_per_m2": -5.81, "asymmetry": 0.86, "isotope": "17O", "quadrupole_coupling_size_MHz": 3.59, "highest_NQR_line_MHz": 0.972}, "O13": {"Vzz_1e21_V_per_m2": -5.49, "asymmetry": 0.46, "isotope": "17O", "quadrupole_coupling_size_MHz": 3.4, "highest_NQR_line_MHz": 0.981}}}, "ground_state": {"method": "r²SCAN", "program": "dft", "energy_above_hull_meV_per_atom": 0, "magnetic_order": "none"}, "notes_on_the_results": {"notes": ["By Löwdin's projections, Bi1's p orbital along the axis of Vzz holds 0.60 electrons, and the two across it 0.50 each on average; Bi4's p orbital along the axis of Vzz holds 0.63 electrons, and the two across it 0.51 each on average; Bi5's p orbital along the axis of Vzz holds 0.69 electrons, and the two across it 0.51 each on average. These counts move charge from anions to cations, so they compare only between sites with like neighbours, and to about 0.03 electron. So small an imbalance says little about the gradient.", "Where the asymmetry is near 1, Vzz's sign and axis say little.", "The remaining notes are on the crystal's structure and ground state.", "The ground state's band edges weren't searched for again with spin–orbit coupling, so its gap with that may be too wide.", "Without spin–orbit coupling, a wide gap in r²SCAN of an oxide of Bi is typically within about 10% of the measured edge of absorption."]}, "run_times": {"this_property": ["r²SCAN single point with electric field gradients (37 atoms, 80 k-points, 800 eV cutoff): 96 s on 16 vCPUs (AMD EPYC).", "r²SCAN single point (37 atoms, 80 k-points): 43 s on 16 vCPUs (AMD EPYC).", "Together these used 37 vCPU-minutes."]}}